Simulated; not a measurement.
{"formula": "Li3Cr2TiS6", "space_group": "C2/m", "property": "effective masses", "method": {"name": "r²SCAN without spin–orbit coupling or phonons, as the bare bands' conductivity masses, averaged over each edge's carriers at 300 K", "program": "Our DFT code and BoltzTraP2 26.3.1", "known_error": "We have no test on magnets, whose masses depend strongly on the functional."}, "notes": ["A carrier's mass is the harmonic mean over directions.", "The distance to the next band is the least at one k-point, among the states within 0.1 eV of the edge.", "The masses are averaged over magnetic domains.", "The moments are held in their order, which a real crystal may have lost at 300 K. Another order, even of nearly the same energy, can halve or double a heavy mass.", "The magnetic cell is 4 times as large as the crystal's primitive cell. That folds the bands, so the next band can be the same one, brought from another wavevector.", "The remaining notes are on the crystal's structure and ground state.", "r²SCAN can choose the wrong magnetic order, or give one to a crystal that really has none."], "caution": "Some of these results are doubtful; see the notes after them.", "structure": {"cell": {"a": 15.726, "b": 3.499, "c": 7.261, "beta": 106.2}, "sites": [["Li", "2a", 0, 0, 0], ["Li", "4i", 0.3331, 0, 0.6687], ["Cr", "4i", 0.334, 0, 0.1682], ["Ti", "2c", 0, 0, 0.5], ["S", "4i", 0.1644, 0, 0.5982], ["S", "4i", 0.1739, 0, 0.066], ["S", "4i", 0.495, 0, 0.2544]], "relaxed_in": "r²SCAN", "starting_structure": "a calculated one, made by putting other elements into a structure from the Materials Project or the Crystallography Open Database and relaxing it with the learned potential PET-OMat"}, "values": {"electron_mass_mₑ": 1.7, "electron_masses_by_direction_mₑ": {"at 23° from [101]": 1.3, "along b": 1.4, "at 18° from [10−1]": 3.5}, "electron_density_of_states_mass_mₑ": 1.6, "effective_density_of_conduction_states_at_300_K_per_cm3": 5.2e+19, "distance_to_the_next_conduction_band_of_its_spin_eV": 0.09, "hole_mass_mₑ": 2.1, "hole_masses_by_direction_mₑ": {"at 17° from the normal to the bc plane": 0.97, "along b": 4.3, "at 17° from c": 7.0}, "hole_density_of_states_mass_mₑ": 3.5, "effective_density_of_valence_states_at_300_K_per_cm3": 1.7e+20, "distance_to_the_next_valence_band_of_its_spin_eV": 0.09}, "ground_state": {"method": "r²SCAN", "program": "our DFT code", "energy_above_hull_meV_per_atom": 23, "magnetic_order": "antiferromagnetic"}, "repeats": [{"of": "a calculation of effective masses", "report": ["Carrier masses in VASP, on the structure that our DFT code relaxed: none. In r²SCAN VASP finds no gap of 0.05 eV or more, and so has no such values."]}], "notes_on_the_results": {"notes": ["The gap of these bands, 0.18 eV, is well under HSE06's, 1.70, but HSE06 can overstate the gaps of such compounds, so either may be the nearer.", "The real crystal may be a metal, without these band edges.", "The remaining notes are on the crystal's structure and ground state.", "In its magnetic order, a distortion strains the crystal by up to 0.2% and shifts atoms by up to 0.06 Å, which is averaged out in the structure that is given.", "Calculated moments can open a gap as narrow as this crystal's in one that is really a metal, as r²SCAN's do in TaSe₂, though a real gap may also be wider."]}, "run_times": {"this_property": ["Our DFT code, r²SCAN single point with band energies, 5 runs (48 atoms, 192 k-points, spin-polarised): from 4.6 min (bands at 293 k-points) to 8.4 min (bands at 320 k-points) on 16 vCPUs, summing to 35 min.", "BoltzTraP2, band interpolation and Boltzmann transport (48 atoms, 14 bands, 557 irreducible k-points): 7 s on 4 vCPUs (Intel Xeon).", "Together these used 9.3 vCPU-hours."]}}